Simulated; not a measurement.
{"formula": "SnHF3", "space_group": "P2_1/c", "property": "electric field gradients and quadrupole couplings", "method": {"name": "r²SCAN+rVV10", "program": "dft", "known_error": "In our tests on 74 crystals, 83 quadrupole couplings of various elements lay typically 10% from the measured ones, and within 25% four times in five, though small ones can be far off."}, "notes": ["The gradients are for atoms at rest. Vzz is the tensor's principal value of largest size. A coupling is the size of eQVzz/h, for the isotope's tabulated quadrupole moment Q (Stone, IAEA, INDC(NDS)-0833, 2021). A site's number counts its element's sites in the structure's order.", "Spin–orbit coupling is left out, which can move the gradients at and beside Sn. In our tests it moved some heavy elements' by next to nothing, and Bi's in Bi₂Se₃ by over half.", "Our tests had no ²H.", "The remaining notes are on the crystal's structure and ground state.", "The gap of a halide in r²SCAN+rVV10 is typically 25 to 35% too narrow, by our tests."], "caution": "Some of these results are doubtful; see the notes after them.", "structure": {"cell": {"a": 7.475, "b": 5.34, "c": 9.513, "beta": 132.01}, "sites": [["Sn", "4e", 0.2024, 0.0993, 0.2416], ["H", "4e", 0.2407, 0.6053, 0.0878], ["F", "4e", 0.0976, 0.1425, 0.9642], ["F", "4e", 0.0935, 0.6527, 0.8897], ["F", "4e", 0.345, -0.0848, 0.7247]], "relaxed_in": "r²SCAN+rVV10", "starting_structure": "a calculated one from the Alexandria database"}, "values": {"sites": {"Sn": {"Vzz_1e21_V_per_m2": -23.0, "asymmetry": 0.02}, "H": {"Vzz_1e21_V_per_m2": 2.6, "asymmetry": 0.02, "Vzz_axis": "towards a neighbouring F", "isotope": "2H", "quadrupole_coupling_size_MHz": 0.18, "highest_NQR_line_MHz": 0.136}, "F1": {"Vzz_1e21_V_per_m2": 7.02, "asymmetry": 0.79}, "F2": {"Vzz_1e21_V_per_m2": -7.23, "asymmetry": 0.81}, "F3": {"Vzz_1e21_V_per_m2": 18.1, "asymmetry": 0.13}}}, "ground_state": {"method": "r²SCAN+rVV10", "program": "dft", "energy_above_hull_meV_per_atom": 16, "magnetic_order": "none"}, "notes_on_the_results": {"notes": ["Among the atoms of H, Vzz lies along 2 different directions.", "Where the asymmetry is near 1, Vzz's sign and axis say little.", "The remaining notes are on the crystal's structure and ground state.", "The crystal's relaxation moved far from the starting structure."]}, "run_times": {"this_property": ["r²SCAN+rVV10 single point with electric field gradients (20 atoms, 144 k-points): 8 s on 16 vCPUs (Intel Xeon)."]}}